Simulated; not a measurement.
{"formula": "BiAlCl6", "space_group": "P2_1/c", "property": "band gap under pressure", "method": {"name": "r²SCAN+rVV10, from cells of slightly less and more volume with the shape and atoms relaxed, at 0 K", "program": "dft", "known_error": "In our tests of r²SCAN on nine mostly stiff crystals without moments, the gap's dE/d ln V was on average 1.0 eV from the measured one and its dE/dP 7 meV per GPa, though a soft crystal's error per GPa can be many times that."}, "notes": ["Its molecules, chains or layers are only weakly bound to one another, so the modulus, and any slope per GPa, is rough.", "The slopes leave out spin–orbit coupling, which can change them.", "The remaining notes are on the crystal's structure and ground state.", "Without spin–orbit coupling, the gap in r²SCAN+rVV10 of a compound of Pb, Bi or Po can be far wider than the real one, as it is in PbTe and Bi₂Te₃.", "With spin–orbit coupling a gap in r²SCAN+rVV10 is usually too narrow, so it needn't be nearer the real one than the gap without."], "caution": "Some of these results are doubtful; see the notes after them.", "values": {"gap_slope_with_pressure_meV_per_GPa": -106, "gap_slope_with_log_volume_eV": 0.97, "least_direct_gap_slope_with_log_volume_eV": 0.95, "hydrostatic_bulk_modulus_GPa": 9.2}, "structure": {"cell": {"a": 7.638, "b": 11.821, "c": 10.083, "beta": 93.3}, "sites": [["Bi", "4e", 0.1896, 0.0375, 0.1518], ["Al", "4e", 0.5014, 0.2296, 0.7769], ["Cl", "4e", 0.0171, 0.571, 0.178], ["Cl", "4e", 0.009, 0.6379, 0.5432], ["Cl", "4e", 0.2539, 0.2109, 0.6665], ["Cl", "4e", 0.2814, 0.6632, 0.8261], ["Cl", "4e", 0.4799, 0.5938, 0.1752], ["Cl", "4e", 0.506, 0.1304, 0.9555]], "relaxed_in": "r²SCAN+rVV10", "starting_structure": "a measured one from the Crystallography Open Database"}, "ground_state": {"method": "r²SCAN+rVV10", "program": "dft", "energy_above_hull_meV_per_atom": 12, "band_gap_eV": 4.26, "band_gap_with_spin_orbit_eV": 3.47, "magnetic_order": "none"}, "notes_on_the_results": {"notes": ["With 2% less and more volume (steps of 0.02 in ln V), and the shape and atoms relaxed, the pressure changes by +0.20 and −0.17 GPa, which is a bulk modulus of 9.2 GPa. Each 1% of volume changes a by 0.26%, b by 0.17% and c by 0.60%, and the angles too.", "The r²SCAN+rVV10 gap changes by −21 meV when squeezed and by +18 meV when stretched, so dE/d ln V is 0.97 eV and dE/dP is −105.8 meV per GPa.", "The least direct gap changes by −20 meV when squeezed and by +17 meV when stretched, so its dE/d ln V is 0.95 eV and its dE/dP is −103.0 meV per GPa.", "A slope of under 1 eV in the volume is within the method's error, so even its sign is unsure."]}, "run_times": {"this_property": ["r²SCAN+rVV10 relaxation in a fixed cell, 9 runs (32 atoms, 54 k-points): from 21 s (1 step) to 1.9 min (7 steps) on 16 vCPUs, summing to 8.3 min.", "r²SCAN+rVV10 single point with band energies, 3 runs (32 atoms, 12 k-points): from 15 s (bands at 24 k-points) to 17 s (bands at 23 k-points) on 16 vCPUs (AMD EPYC), summing to 47 s.", "Together these used 2.4 vCPU-hours."]}}